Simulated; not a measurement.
{"title": "HCl splitting its H–Cl bond, from starts over HfCl₃ and O, on chlorinated monoclinic HfO₂(-111), with 2.3 terminal Cl and 6.9 bridging Cl per nm²", "sort": "a cation's further halogenation", "process": "chemical etching, by neutral molecules or atoms in a vacuum, with no ions, light or solvent", "equation": "*HfCl₃ + HCl(g) → *HfCl₃–Cl + H (on 1 O)", "notation": "A star marks an atom that is bound to the rest of the solid, a dot a dangling bond, and (g) one molecule or atom in the gas. A cation is written with every halogen that touches it, shared ones included, and without its other anions, so that isn't its valence.", "surface": "chlorinated monoclinic HfO₂(-111), with 2.3 terminal Cl and 6.9 bridging Cl per nm².", "molecules": ["HCl, hydrogen chloride"], "series": [{"series": "A molecule parts over two of the surface's atoms (the proton's relay: none; the surface: chlorinated monoclinic HfO₂(-111), with 2.3 terminal Cl and 6.9 bridging Cl per nm²; the site: 1; the cation's halogens: Cl₃; the atoms to which its halves are drawn: Hf and O)", "what_changes": "the etchant", "here": "HCl"}], "method": {"slab": "The slab was cut from the bulk crystal, with 3 trilayers, of which the lowest is held. Some of the top layer's O were each exchanged for two Cl, at places that were sought with the learned potential PET-MAD and ranked in r²SCAN+rVV10. Its back has the same ending, which is held too. For this record DFT relaxed all but the 42 held atoms of the slab's 120 (Hf₃₆O₆₀Cl₂₄), in a periodic cell of 11.87 by 12.09 Å at 114° (1.31 nm²) that is 27.5 Å high.", "dft": "Plane-wave PAW DFT, with a cutoff of 540 eV (around which the plane waves fade out), the Γ point alone, Gaussian smearing of 0.01 eV and a dipole correction. Each gas is one molecule in a box, at the same cutoff. Structures were converged on r²SCAN+rVV10's own forces, to 0.03 eV/Å unless a doubt says otherwise, by our optimiser, in which a learned potential only chooses the next point. Each energy is then a single point with a search for lower electronic states, magnetic ones included. The values in HSE06-D3(BJ), rev-vdW-DF2, RPBE and ωB97M-V are such single points on r²SCAN+rVV10's structures, and not those methods' own minima or saddles. RPBE has no dispersion term, so can put a state that dispersion binds, as it does a large adsorbed molecule, far too high.", "search": "Paths were searched with the potential PET-MAD (PET-MAD-S 1.6, learned from r²SCAN without spin), with D3(BJ) added. From 5 choices of reacting atoms it relaxed 101 poses with the bonds half made, tried to climb from 15 of them to saddles, and drove the bonds from 10 other starts, and found 12 paths, repeats included. The choices were of these sorts: over two bonded atoms; over two atoms that aren't bonded. 5 of the lowest paths were then tried in DFT. The record gives one that runs downhill from the gas if there is one, and otherwise the lowest, preferring those without side reactions. Each saddle has a negative curvature in DFT, and was followed down on both sides. A lower path, or another reaction altogether, may exist. Any barrier between the gas and the path's start wasn't searched for in DFT. Beside those counts, a second search from 30 new starts, with another learned potential, offered DFT two further paths.", "zero_point_terms": "They are harmonic, from the vibrations of 6 atoms at and around the reacting bonds, with all the others held.", "warnings": "The optimiser's points go through the program's interface for dynamics, which can warn of a trajectory's energy whenever the search jumps to an unrelated structure. A real change of electronic state at a given structure shows against its single point, and is then listed as a doubt."}, "known_errors": ["This sort of step hasn't been checked against measurements. Where 17 saddles from the same search were set against experiments, mostly for small molecules on silicon and metals, r²SCAN+rVV10's energy from the gas was off by 0.38 eV on average (70% of their mean size), and too low in 16.", "In a random 44 steps with a whole barrier, a harder search from another seed moved that by a mean 0.04 eV (3%), and lowered no highest saddle by over 0.05 eV, but in two it found only a barrier 0.3 or 0.5 eV (5 or 48%) higher. Of eight with a partial or stray path, it lowered one by 1.05 eV (75% of those barriers' mean). Of 11 with no barrier, it gave a saddle in one. ", "Energies are electronic ones, extrapolated to no smearing, with no zero-point, thermal or entropy terms and no spin–orbit coupling. They hold for this slab and coverage, and the slab's size wasn't varied for this case."], "doubts": ["Its Cl are crowded, as close as about 3 Å, so taking one off also releases strain."], "reacting_bonds": {"mechanism_searched": "The molecule's Cl goes to Hf. Its H is drawn towards O, but may end elsewhere.", "site_and_mechanism": "over two bonded atoms", "bonds_to_form": ["Hf106–Cl121"], "bonds_to_break": ["Cl121–H122"], "pairs_that_the_search_drew_together": ["O103–H122"], "bonds_free_to_break_or_stay": ["Hf106–O103"]}, "outcome": "One saddle was found on the path.", "values": [{"quantity": "barrier", "definition": "The energy of the saddle less that of the path's start.", "eV": {"r²SCAN+rVV10": 1.46, "HSE06-D3(BJ)": 1.48, "rev-vdW-DF2": 1.43, "RPBE": 1.89, "ωB97M-V": 1.61}, "agreement": "The slab's 4 methods with dispersion span 0.18 eV, or 12% of r²SCAN+rVV10's value.", "zero_point_term_to_add_eV": {"r²SCAN+rVV10": -0.04}}, {"quantity": "saddle's energy from the gas", "definition": "The energy of the saddle less that of the reactants apart. It's negative where the saddle lies below the gas's level.", "eV": {"r²SCAN+rVV10": 1.18, "HSE06-D3(BJ)": 1.15, "rev-vdW-DF2": 1.17, "RPBE": 1.92, "ωB97M-V": 1.34}, "agreement": "The slab's 4 methods with dispersion agree on the sign, and span 0.19 eV, or 16% of r²SCAN+rVV10's value. RPBE, without dispersion, has the same sign as r²SCAN+rVV10.", "zero_point_term_to_add_eV": {"r²SCAN+rVV10": 0.0}}, {"quantity": "reverse barrier", "definition": "The energy of the saddle less that of the path's end.", "eV": {"r²SCAN+rVV10": 0.26, "HSE06-D3(BJ)": 0.3, "rev-vdW-DF2": 0.22, "RPBE": 0.3, "ωB97M-V": 0.33}, "agreement": "The slab's 4 methods with dispersion span 0.11 eV, or 42% of r²SCAN+rVV10's value.", "zero_point_term_to_add_eV": {"r²SCAN+rVV10": -0.14}}, {"quantity": "largest rise", "definition": "Each method's own largest rise from one state to a later one, between the reactants and the products, among the states that it calculated. In r²SCAN+rVV10 it's from the path's start to the saddle.", "eV": {"r²SCAN+rVV10": 1.46, "HSE06-D3(BJ)": 1.48, "rev-vdW-DF2": 1.43, "RPBE": 1.92, "ωB97M-V": 1.61}, "agreement": "The slab's 4 methods with dispersion span 0.18 eV, or 12% of r²SCAN+rVV10's value.", "zero_point_term_to_add_eV": {"r²SCAN+rVV10": -0.04}}, {"quantity": "adsorption energy", "definition": "The energy of the path's start less that of the reactants apart. It's negative where the gas binds, before it reacts. Only places near the reacting sites were searched.", "eV": {"r²SCAN+rVV10": -0.28, "HSE06-D3(BJ)": -0.32, "rev-vdW-DF2": -0.26, "RPBE": 0.04, "ωB97M-V": -0.28}, "agreement": "The slab's 4 methods with dispersion agree on the sign, and span 0.06 eV, or 21% of r²SCAN+rVV10's value. RPBE, without dispersion, has the opposite sign to r²SCAN+rVV10.", "zero_point_term_to_add_eV": {"r²SCAN+rVV10": 0.04}}, {"quantity": "reaction energy", "definition": "The energy of the path's end less that of the reactants apart. It's negative where the step releases energy. The product is the minimum in which this path ends, and may not be the lowest.", "eV": {"r²SCAN+rVV10": 0.92, "HSE06-D3(BJ)": 0.85, "rev-vdW-DF2": 0.95, "RPBE": 1.62, "ωB97M-V": 1.0}, "agreement": "The slab's 4 methods with dispersion agree on the sign, and span 0.15 eV, or 16% of r²SCAN+rVV10's value. RPBE, without dispersion, has the same sign as r²SCAN+rVV10.", "zero_point_term_to_add_eV": {"r²SCAN+rVV10": 0.14}}], "rate_constants": {"about": "log₁₀ of rates in s⁻¹ over one saddle at one site, by harmonic transition-state theory. Each takes its method's energies, and r²SCAN+rVV10's quantum vibrations of the atoms that the zero-point terms cover, with those under 50 cm⁻¹ raised to that. The spread is that of the methods with dispersion. It isn't the whole error, since tunnelling, other paths, anharmonic motion and the other atoms' entropy are left out. None is given where a barrier is too low for the theory, or from a molecule that the method binds by under 3kT. They haven't been checked against measurements, and aren't rates of growth or etching.", "tables": [{"of": "From the gas over the saddle. It's for a free site and an ideal gas at 1 Torr, and holds while adsorbed molecules mostly desorb again. None is given where they would mostly fill the site.", "rates": [{"celsius": 25, "log10_per_second": {"r²SCAN+rVV10": -17.6, "HSE06-D3(BJ)": -17.2, "rev-vdW-DF2": -17.4, "RPBE": -30.2, "ωB97M-V": -20.2}, "spread_in_decades": 3.0}, {"celsius": 250, "log10_per_second": {"r²SCAN+rVV10": -9.1, "HSE06-D3(BJ)": -8.8, "rev-vdW-DF2": -9.0, "RPBE": -16.2, "ωB97M-V": -10.6}, "spread_in_decades": 1.8}, {"celsius": 600, "log10_per_second": {"r²SCAN+rVV10": -4.5, "HSE06-D3(BJ)": -4.3, "rev-vdW-DF2": -4.4, "RPBE": -8.7, "ωB97M-V": -5.4}, "spread_in_decades": 1.1}]}, {"of": "From the path's start over the saddle. The molecule can desorb instead, so this doesn't rank gases by how readily they react.", "rates": [{"celsius": 25, "log10_per_second": {"r²SCAN+rVV10": -12.5, "HSE06-D3(BJ)": -12.8, "rev-vdW-DF2": -11.9, "RPBE": null, "ωB97M-V": -15.0}, "spread_in_decades": 3.1}, {"celsius": 250, "log10_per_second": {"r²SCAN+rVV10": -2.3, "HSE06-D3(BJ)": -2.4, "rev-vdW-DF2": -2.0, "RPBE": null, "ωB97M-V": -3.7}, "spread_in_decades": 1.7}, {"celsius": 600, "log10_per_second": {"r²SCAN+rVV10": 3.1, "HSE06-D3(BJ)": 3.1, "rev-vdW-DF2": null, "RPBE": null, "ωB97M-V": 2.3}}]}, {"of": "Backwards from the path's end over the saddle.", "rates": [{"celsius": 25, "log10_per_second": {"r²SCAN+rVV10": 10.5, "HSE06-D3(BJ)": 9.8, "rev-vdW-DF2": 11.2, "RPBE": 9.8, "ωB97M-V": 9.3}, "spread_in_decades": 1.9}, {"celsius": 250, "log10_per_second": {"r²SCAN+rVV10": 11.6, "HSE06-D3(BJ)": 11.2, "rev-vdW-DF2": 11.9, "RPBE": 11.2, "ωB97M-V": 10.8}, "spread_in_decades": 1.1}, {"celsius": 600, "log10_per_second": {"r²SCAN+rVV10": 12.2, "HSE06-D3(BJ)": 11.9, "rev-vdW-DF2": null, "RPBE": 11.9, "ωB97M-V": 11.7}}]}]}, "notes": ["A separate search over sites and conformers found no product of this equation alone that lies more than 0.05 eV below this path's."], "states": {"about": "All of these are r²SCAN+rVV10's, unless a key names another method. An atom's number is its place in the cell, and a bonded neighbour is any atom within about 1.3 times the sum of the covalent radii, which at a saddle can be a mere contact. Energies count from the surface before the step, with any arriving gas far away. An imaginary wavenumber is from DFT's curvature along a direction that the optimiser's model gave, so its size is a lower limit. Stiff vibrations are the harmonic ones above 1300 cm⁻¹, of the atoms around the reacting bonds alone. A slab's gap and edges are those of the whole thin slab at its k-points, surface states and underside included, so they aren't the material's own. Where a molecule has no bound empty level, its LUMO is a state of its box. The dipole is the whole cell's, and is positive where its positive end is on top.", "in_order": [{"state": "the surface before the step", "is": "a minimum", "lengths_Å": {"Hf106–O103": 2.02}, "bonded_neighbours_Å": {"O103": "Hf106 2.02, Hf100 2.03, Hf90 2.04", "Hf106": "O79 2.01, O99 2.02, O103 2.02, O82 2.18, Cl115 2.56, Cl113 2.56, Cl111 2.68"}, "bader_charges_e": {"O103": -1.3, "Hf106": 2.63}, "gap_eV": {"r²SCAN+rVV10": 3.65, "HSE06-D3(BJ)": 4.64}, "band_edges_from_the_vacuum_eV": {"r²SCAN+rVV10": {"highest_filled": -7.85, "lowest_empty": -4.2}, "HSE06-D3(BJ)": {"highest_filled": -8.45, "lowest_empty": -3.81}}, "dipole_e_Å": -0.02}, {"state": "the arriving gas", "is": "a molecule of HCl", "lengths_Å": {"Cl121–H122": 1.28}, "stiff_vibrations_per_cm": [2974], "bonded_neighbours_Å": {"Cl121": "H122 1.28", "H122": "Cl121 1.28"}, "bader_charges_e": {"Cl121": -0.29, "H122": 0.29}, "homo_lumo_gap_eV": {"r²SCAN+rVV10": 7.77, "HSE06-D3(BJ)": 8.29}}, {"state": "the path's start", "is": "a minimum", "energy_eV": -0.28, "lengths_Å": {"Hf106–Cl121": 4.32, "Cl121–H122": 1.3, "O103–H122": 3.62, "Hf106–O103": 2.03}, "stiff_vibrations_per_cm": [2701], "bonded_neighbours_Å": {"O103": "Hf106 2.03, Hf100 2.03, Hf90 2.04", "Hf106": "O79 2.01, O99 2.02, O103 2.03, O82 2.18, Cl113 2.55, Cl115 2.56, Cl111 2.68", "Cl121": "H122 1.30", "H122": "Cl121 1.30"}, "bader_charges_e": {"O103": -1.3, "Hf106": 2.64, "Cl121": -0.35, "H122": 0.33, "sum over the atoms from the gas": -0.02}, "gap_eV": {"r²SCAN+rVV10": 3.64, "HSE06-D3(BJ)": 4.63}, "dipole_e_Å": -0.18}, {"state": "the saddle", "is": "a saddle", "energy_eV": 1.18, "lengths_Å": {"Hf106–Cl121": 2.86, "Cl121–H122": 1.64, "O103–H122": 1.19, "Hf106–O103": 2.15}, "angles_deg": {"H122–Cl121–Hf106": 56, "O103–Hf106–Cl121": 65}, "imaginary_wavenumber_per_cm": 747, "stiff_vibrations_per_cm": [1326], "bonded_neighbours_Å": {"O103": "H122 1.19, Hf90 2.15, Hf106 2.15, Hf100 2.18", "Hf106": "O99 1.99, O79 2.09, O103 2.15, O82 2.24, Cl113 2.53, Cl115 2.64, Cl111 2.66, Cl121 2.86", "Cl121": "H122 1.64, Hf106 2.86", "H122": "O103 1.19, Cl121 1.64"}, "bader_charges_e": {"O103": -1.33, "Hf106": 2.63, "Cl121": -0.57, "H122": 0.54, "sum over the atoms from the gas": -0.03}, "gap_eV": {"r²SCAN+rVV10": 3.0, "HSE06-D3(BJ)": 3.97}, "dipole_e_Å": -0.21}, {"state": "the path's end", "is": "a minimum", "energy_eV": 0.92, "lengths_Å": {"Hf106–Cl121": 2.48, "Cl121–H122": 2.66, "O103–H122": 1.0, "Hf106–O103": 2.17}, "stiff_vibrations_per_cm": [3023], "bonded_neighbours_Å": {"O103": "H122 1.00, Hf90 2.17, Hf106 2.17, Hf100 2.23", "Hf106": "O99 1.99, O103 2.17, O79 2.29, O82 2.49, Cl121 2.48, Cl113 2.54, Cl115 2.59, Cl111 2.65", "Cl121": "Hf106 2.48", "H122": "O103 1.00"}, "bader_charges_e": {"O103": -1.35, "Hf106": 2.6, "Cl121": -0.62, "H122": 0.63, "sum over the atoms from the gas": 0.02}, "gap_eV": {"r²SCAN+rVV10": 3.07, "HSE06-D3(BJ)": 4.04}, "dipole_e_Å": -0.21}]}, "structures": {"about": "Positions in Å of the reacting groups and the atoms that hold them, with the vacuum along +z. The minima and saddles are r²SCAN+rVV10's. The slab is periodic in its plane, so two bonded atoms may be printed a cell apart.", "the path's start": "O79 5.48 -0.77 13.65; O82 2.58 -0.09 13.75; Hf90 1.55 1.68 14.41; O99 3.45 -2.05 14.80; Hf100 4.50 3.36 14.97; O103 3.46 1.63 15.14; Hf106 4.25 -0.24 15.15; Cl111 5.99 1.48 16.25; Cl113 5.92 -1.50 16.61; Cl115 2.30 -0.44 16.79; Cl121 4.47 0.86 19.32; H122 4.13 1.93 18.68", "the saddle": "O79 5.43 -0.78 13.73; O82 2.64 -0.01 13.82; Hf90 1.51 1.68 14.44; O99 3.44 -2.06 14.85; Hf100 4.52 3.38 14.98; O103 3.34 1.65 15.56; Hf106 4.23 -0.30 15.37; Cl111 6.08 1.47 16.09; Cl113 6.03 -1.54 16.64; Cl115 1.98 -0.63 16.72; Cl121 4.10 0.72 18.04; H122 3.50 1.51 16.74", "the path's end": "O79 5.44 -0.84 13.76; O82 2.61 -0.01 13.81; Hf90 1.48 1.66 14.40; O99 3.45 -2.04 14.96; Hf100 4.56 3.38 14.89; O103 3.34 1.62 15.51; Hf106 4.25 -0.35 15.66; Cl111 6.07 1.52 16.12; Cl113 6.26 -1.56 16.63; Cl115 1.90 -0.52 16.73; Cl121 4.34 0.16 18.09; H122 3.29 1.97 16.45"}, "run_times": ["search for the step's paths with the learned potential PET-MAD and D3(BJ) (122 atoms): 2,772 s on 16 vCPUs (AMD EPYC).", "starts for a second search with the learned potential PET-MAD and D3(BJ) (122 atoms): 341 s on 8 vCPUs (AMD EPYC).", "searches for saddles and their ends with a learned potential, and not DFT (122 atoms): 52 s on one shared H100.", "single points on a second search's paths with the learned potential PET-MAD and D3(BJ) (122 atoms): 82 s on 4 vCPUs (AMD EPYC).", "r²SCAN+rVV10 relaxation, with the learned potential PET-MAD choosing the steps, 8 runs (120 to 122 atoms): 61 to 322 s each on 16 vCPUs (AMD EPYC, Intel Xeon).", "r²SCAN+rVV10 single point, with a search for lower electronic states, 11 runs (120 to 122 atoms): 109 to 264 s each on 16 vCPUs (AMD EPYC, Intel Xeon).", "r²SCAN+rVV10 relaxation of a molecule in the DFT code, with the learned potential PET-MAD choosing the steps (2 atoms): 11 s on 8 vCPUs (AMD EPYC).", "r²SCAN+rVV10 single point of a molecule in the DFT code, with a search for lower electronic states (2 atoms): 15 s on 8 vCPUs (AMD EPYC).", "r²SCAN+rVV10 search for saddles and their ends in the DFT code, with the learned potential PET-MAD choosing the steps (122 atoms): 1,199 s on 16 vCPUs (AMD EPYC).", "search for the lowest product with the learned potential PET-MAD and D3(BJ) (122 atoms): 399 s on 16 vCPUs (Intel Xeon).", "rev-vdW-DF2 single point of a molecule in the DFT code, with a search for lower electronic states (2 atoms): 12 s on 8 vCPUs (AMD EPYC).", "RPBE single point of a molecule in the DFT code, with a search for lower electronic states (2 atoms): 6 s on 8 vCPUs (AMD EPYC).", "HSE06-D3(BJ) single point of a molecule in the DFT code, with a search for lower electronic states (2 atoms): 14 s on 8 vCPUs (AMD EPYC).", "ωB97M-V single point of a molecule in the DFT code, with a search for lower electronic states (2 atoms): 33 s on 8 vCPUs (AMD EPYC).", "rev-vdW-DF2 single point, with a search for lower electronic states (120 atoms): 76 s on 16 vCPUs (AMD EPYC).", "RPBE single point, with a search for lower electronic states (120 atoms): 148 s on 16 vCPUs (Intel Xeon).", "HSE06-D3(BJ) single point, with a search for lower electronic states (120 atoms): 20 s on one H200.", "ωB97M-V single point, with a search for lower electronic states (120 atoms): 69 s on one H200.", "rev-vdW-DF2 single points on 3 structures in the DFT code, with a search for lower electronic states (122 atoms): 167 s on 16 vCPUs (AMD EPYC).", "RPBE single points on 3 structures in the DFT code, with a search for lower electronic states (122 atoms): 264 s on 16 vCPUs (Intel Xeon).", "HSE06-D3(BJ) single points on 3 structures in the DFT code, with a search for lower electronic states (122 atoms): 54 s on one H200.", "ωB97M-V single points on 3 structures in the DFT code, with a search for lower electronic states (122 atoms): 155 s on one H200.", "r²SCAN+rVV10 force constants by finite differences in the DFT code, 4 runs (120 to 122 atoms): 321 to 799 s each on 16 vCPUs (AMD EPYC, Intel Xeon).", "r²SCAN+rVV10 force constants by finite differences in the DFT code (2 atoms): 27 s on 8 vCPUs (AMD EPYC)."]}